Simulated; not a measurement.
{"formula": "Na3LaNd2Se6", "space_group": "C2/m", "property": "relaxed structure and formation energy", "method": {"name": "r²SCAN+rVV10", "program": "our DFT code"}, "notes": ["A learned potential took the relaxation's first steps, and DFT finished it. No distortion of lower symmetry was looked for, except any that an order of spins or orbitals brings, so the crystal may be unstable against one.", "The hull is built from a list of measured and predicted phases of these elements, in the same method. Most of those were relaxed by a learned potential and then loosely by DFT, which in a few left the potential's cell as it was.", "A label such as Na1 counts that element's sites, in the structure's order.", "The formation energy is relative to bcc Na, double hcp La, double hcp Nd and trigonal Se.", "Our list of phases has no other structure of this formula, so none was compared.", "Nd is calculated as trivalent, with its 4f electrons held in the core, so their moment and levels are left out. Its PAW file is pslibrary's, regenerated with an added f projector that was set by agreement with VASP.", "Holding 4f in the core leaves false steps in formation energy from one lanthanide to the next. The energy above the hull mostly cancels these steps. A frozen 4f shell overstates the lanthanides' contraction. In our r²SCAN tests against measured cells, insulators' volumes were typically 2% too large with Pr or Nd and 1 to 2% too small with Dy to Tm, against 0.5% too large with Y, La or Lu.", "The gap in r²SCAN+rVV10 is usually too narrow, but the 4f levels that are left out, above all Pr's and Tb's, can really lie inside a wide gap, and make the real one narrower still."], "structure": {"cell": {"a": 7.415, "b": 12.846, "c": 7.297, "beta": 109.8}, "sites": [["Na", "2a", 0, 0, 0], ["Na", "4g", 0, 0.3336, 0], ["La", "2d", 0, 0.5, 0.5], ["Nd", "4h", 0, 0.1667, 0.5], ["Se", "4i", 0.2431, 0, 0.7415], ["Se", "8j", 0.249, 0.3313, 0.7409]], "relaxed_in": "r²SCAN+rVV10", "before_relaxation": {"source": "a calculated one from the Alexandria database", "space_group": "C2/m", "cell": {"a": 7.481, "b": 12.958, "c": 7.425, "beta": 109.61}, "sites": [["Na", "2a", 0, 0, 0], ["Na", "4g", 0, 0.333, 0], ["La", "2d", 0, 0.5, 0.5], ["Nd", "4h", 0, 0.1667, 0.5], ["Se", "4i", 0.2421, 0, 0.7371], ["Se", "8j", 0.2472, 0.3316, 0.7364]]}}, "values": {"formation_energy_eV_per_atom": -1.977, "energy_above_hull_meV_per_atom": 0, "band_gap_eV": 2.19, "gap_is_direct": false, "least_direct_gap_eV": 2.51, "density_g_per_cm3": 4.93, "volume_Å3_per_atom": 27.25, "magnetic_order_without_4f_moments": "none", "dimensions_of_bonding": 3, "is_polar": false, "nearest_neighbours_Å": {"Nd–Se": 2.96, "La–Se": 3.0, "Na–Se": 3.02}, "neighbours": {"Na1": "6 Se (2 at 3.02 and 4 at 3.06 Å) [NaSe₆ octahedron]", "Na2": "6 Se (2 at 3.02, 2 at 3.05 and 2 at 3.06 Å) [NaSe₆ octahedron]", "La": "6 Se at 3.00 Å [LaSe₆ octahedron]", "Nd": "6 Se at 2.96 Å [NdSe₆ octahedron]", "Se1": "2 Nd at 2.96 Å, 1 La at 3.00 Å and 3 Na (1 at 3.02 and 2 at 3.05 Å)", "Se2": "2 Nd at 2.96 Å, 1 La at 3.00 Å and 3 Na (1 at 3.02 and 2 at 3.06 Å)"}, "lowest_mixture_of_other_formulas": [{"formula": "NaNdSe2", "space_group": "R-3m", "share_of_atoms": 0.667, "formation_energy_eV_per_atom": -1.959, "structure_is_from": "the Materials Project"}, {"formula": "NaLaSe2", "space_group": "R-3m", "share_of_atoms": 0.333, "formation_energy_eV_per_atom": -2.013, "structure_is_from": "the Materials Project"}], "energy_above_that_mixture_meV_per_atom": 0}, "notes_on_the_results": {"notes": ["Through its 6 Se, each Na shares edges with 6 Na, 2 La and 4 Nd, and corners with 2 La and 4 Nd. Through its 6 Se, La shares edges with 6 Na and 6 Nd, and corners with 6 Na. Through its 6 Se, Nd shares edges with 6 Na, 3 La and 3 Nd, and corners with 6 Na.", "No moments survive from a start with parallel spins.", "The band gap is indirect, from a point near k = (0, 0.33, 0) to the zone-boundary point k = (0, 1, 0). The least direct gap lies at the zone-boundary point k = (0.5, 0.5, −0.5). Here k is in the reciprocal axes of the conventional cell."], "on_the_method": {"known_error": "On compounds with a large volume per atom in our tests, it missed measured formation enthalpies by 0.06 eV per atom and volumes by 1.7% on average. Its competing phases and elements may have used any of our builds. Put on one zero, their energies agreed within 0.13 meV per atom in nine of ten, but about one magnetic run in fifty ended in another state."}}, "run_times": {"relaxation_and_ground_state": ["The learned potential PET-OMat, first guess at the structure, which DFT may not use (12 atoms): 10 s on 4 vCPUs (AMD EPYC).", "Our DFT code, r²SCAN+rVV10 single point (12 atoms, 3×3×3 k-mesh, spin-polarised): 23 s on 4 vCPUs (Intel Xeon).", "Our DFT code, r²SCAN+rVV10 single point (12 atoms, 5×5×5 k-mesh): 11 s on 16 vCPUs (Intel Xeon).", "Our DFT code, r²SCAN+rVV10 relaxation (12 atoms, 3×3×3 k-mesh, 5 steps): 10 s on 16 vCPUs (Intel Xeon).", "Our DFT code, r²SCAN+rVV10 single point with band energies, 2 runs (12 atoms, 30 k-points): 10 s (bands at 33 k-points) and 11 s (bands at 78 k-points) on 16 vCPUs (Intel Xeon).", "Together these used 13 vCPU-minutes."]}}